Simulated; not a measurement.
{"material": "amorphous SiO₂/largely crystalline HfO₂ with an oxide layer of 50% W and 50% Yb, at 10.9×10¹⁴ cations/cm²", "family": "thinner and thicker dipole layers between amorphous silica and largely crystalline hafnia", "design": {"dopant": "Yb", "codopant": "W", "share": 50, "cations": 12}, "added_cations_1e14_per_cm2": {"W": 5.44, "Yb": 5.44}, "method": "Learned potentials made this structure. NEP89 quenched the two films, and PET-MAD relaxed them, and then, with every mass set to 25 u, melted the middle of the stack at 5000 K, held it at 3200 K for 4.5 ps, cooled it to 1400 K in 9 ps and then to 100 K, and relaxed it. r²SCAN in VASP at 420 eV (PAW, Γ point, dipole correction) then relaxed it for up to 12 steps, towards 0.12 eV/Å. Atoms tagged 0 stayed where the potentials put them, and those tagged 2 moved as one body. A threshold shift is the vacuum step of a blank, which is the same stack with a layer of HfO₂, less this stack's. The learned potential is poor for open 4f shells, so it melted Lu in place of Yb, and only the DFT relaxation tells the two apart. There Yb is trivalent, with its 4f electrons held in the core, so their levels are left out of the gap. Our DFT code has no PAW file of Eu, Gd or Yb with 4f in the core, so VASP calculated these cells. The undoped ones are our DFT code's. The blank's layer has as many cations as this one. What HSE06 adds to the blank is taken from a blank with eight. No cell was tested for whether bonds still join the silica to the hafnia.", "check_against_measurements": "At this dose the method failed its check. With La, Al and Y, mean shifts from the blank were 0.37 V off, where predicting no shift gives 0.29, though the three came out in the measured order. From the stack with no layer, which wasn't the check's zero, they were 0.20 V off. The measured values were interpolated or scaled from other doses, and the other elements and quantities are unchecked at this one. No measured shift was compared for W. No measured shift was compared for Yb.", "limits": "There is no silicon channel, gate metal or fixed charge, and the layer was put at the interface by hand. The potentials have no explicit long-range electrostatics. PET-MAD's energies favour large dipoles more than r²SCAN's do, so it probably exaggerates differences between layers. The slab's free faces can set its gap. The melt's height is fixed by an assumed volume for each oxide, which the added thickness mostly repeats.", "note": "This is one small glass. Its step scatters from glass to glass by 0.6 to 1.2 V, depending on the layer, so only the mean of many is a prediction. A state's shares are of its weight inside VASP's PAW spheres, and another division would give other shares.", "zero_of_the_shifts": "The blank only adds HfO₂ to HfO₂, which should shift nothing, yet its vacuum step lies 0.41 ± 0.05 V from that of the stack with no layer, for an unknown cause. So the zero of these shifts is unsure by about that much, and those from the blank were mostly more negative than the measured ones. This layer's mean shift is negative from the blank and positive from the stack with no layer, so the calculation doesn't show which way it moves a threshold.", "threshold_shift_of_all_cells_V": {"mean": -0.281, "standard_error": 0.092, "cells": 128, "mean_from_the_stack_with_no_layer": 0.129}, "r2SCAN": {"vacuum_step_hafnia_less_silica_eV": -1.067, "slab_gap_eV": 2.419, "highest_filled_state_shares": {"O": 0.91, "Si": 0.0, "Hf": 0.08, "W": 0.0, "Yb": 0.01}, "lowest_empty_state_shares": {"O": 0.21, "Si": 0.0, "Hf": 0.05, "W": 0.72, "Yb": 0.02}, "threshold_shift_V": -0.727, "largest_force_left_eV_per_angstrom": 0.135, "dopants": {"W": {"effective_coordination_number": 4.15, "oxygen_bond_angstrom": 1.812, "share_of_its_oxygens_on_Si": 0.08, "share_of_its_oxygens_on_Hf": 0.29}, "Yb": {"effective_coordination_number": 4.81, "oxygen_bond_angstrom": 2.159, "share_of_its_oxygens_on_Si": 0.33, "share_of_its_oxygens_on_Hf": 0.27}}, "Si_O_Si_bridges": 43, "oxygens_on_one_Si": 10, "O_O_bonds": 0}, "structure_from_the_learned_potentials": {"cell_angstrom": [10.5, 10.5, 32.0], "elements": "O O O O O O O O O O Si O O Si O Si O Si Si Si O O Si O Si Si O O O O O O O O O Si Si Si Si O O O O Si Si Si Si O O O O O O Si O Si Si Si O Si Si O O O Si O O O O O O O O O Hf O O Hf O O O O Hf Hf O Hf Hf O O O O O O O Hf Hf Hf O O O Hf O O O O Hf O O O O O Hf Hf O O O O Hf O O O Hf Hf O O Hf Hf O O O Hf O Hf O O Hf Hf O Hf O Hf O O O O W O O O O Yb W O W O Yb O O O O O O Yb O W Yb W O Yb O O W O Yb O O O O O O O O O", "tags": "111111010110011001101100110001111110100000001100101011010100010101000000212212122222111121121111122112211112221212222211212122112222211111212211111111111111111111111111111111111111111", "positions_angstrom": [[3.154, 4.214, 12.652], [0.357, 7.657, 12.869], [9.167, 10.095, 10.822], [1.088, 0.537, 10.327], [1.774, 6.047, 11.421], [5.263, 2.735, 12.49], [4.453, 9.65, 6.914], [6.229, 7.863, 19.025], [8.537, 1.467, 6.465], [8.006, 7.243, 10.431], [3.266, 5.697, 11.952], [7.376, 3.233, 5.152], [0.946, 4.693, 7.154], [3.445, 0.02, 13.982], [5.747, 0.105, 10.738], [6.876, 3.673, 9.076], [5.668, 2.308, 6.677], [6.147, 10.3, 12.259], [1.484, 2.117, 10.478], [7.638, 4.477, 6.193], [7.576, 4.661, 10.141], [6.976, 2.119, 9.581], [7.037, 1.801, 5.938], [3.736, 7.984, 8.973], [0.662, 8.917, 13.854], [10.262, 10.25, 9.697], [4.227, 7.091, 6.566], [0.634, 2.072, 6.746], [2.06, 8.692, 7.047], [7.288, 2.719, 18.289], [7.156, 0.885, 12.888], [4.095, 5.708, 10.529], [3.04, 4.166, 15.656], [0.385, 2.688, 11.623], [9.746, 5.669, 11.273], [10.15, 5.696, 7.178], [10.424, 3.431, 13.093], [1.544, 3.213, 7.483], [5.978, 0.838, 9.324], [6.539, 0.26, 5.56], [0.088, 8.867, 8.88], [5.784, 6.479, 8.543], [7.687, 3.846, 7.691], [4.573, 2.698, 7.803], [6.916, 7.5, 11.593], [4.742, 6.942, 9.706], [0.469, 8.68, 7.298], [9.09, 5.178, 6.053], [5.529, 7.799, 10.809], [5.279, 3.87, 8.718], [6.988, 8.911, 12.454], [10.352, 9.984, 6.522], [2.978, 2.196, 11.066], [0.417, 6.167, 12.251], [9.738, 0.863, 8.652], [3.676, 2.692, 12.445], [5.798, 6.813, 6.936], [8.718, 5.833, 10.066], [4.536, 1.378, 8.759], [9.944, 0.983, 7.052], [3.575, 8.362, 7.384], [8.825, 3.077, 13.059], [6.461, 5.6, 6.106], [2.234, 9.445, 13.858], [6.073, 9.755, 6.777], [4.756, 9.929, 13.128], [9.519, 5.755, 8.671], [6.605, 8.215, 6.625], [3.15, 3.108, 7.142], [6.627, 10.364, 8.193], [1.504, 2.949, 9.071], [10.481, 7.232, 6.781], [4.627, 1.374, 25.03], [7.866, 0.388, 21.107], [1.124, 8.095, 26.42], [1.122, 9.349, 24.837], [10.309, 7.245, 19.927], [6.373, 5.511, 25.32], [4.546, 6.649, 22.091], [1.127, 6.624, 25.032], [6.373, 4.136, 26.79], [8.12, 9.351, 24.837], [9.874, 5.512, 25.32], [4.626, 2.844, 26.422], [1.851, 1.515, 17.277], [0.109, 6.761, 21.871], [9.625, 1.484, 21.311], [3.276, 2.801, 22.73], [8.124, 6.627, 25.03], [6.453, 5.176, 23.244], [2.671, 5.198, 23.261], [1.127, 4.098, 24.84], [6.509, 5.528, 20.004], [5.095, 1.091, 20.318], [8.138, 6.855, 19.584], [1.069, 9.93, 22.594], [1.299, 3.492, 22.833], [2.876, 1.696, 26.847], [2.874, 4.137, 26.798], [8.108, 3.276, 20.763], [8.254, 4.419, 22.519], [9.869, 1.698, 26.847], [2.876, 6.948, 26.848], [1.732, 8.146, 21.751], [6.73, 6.467, 12.808], [4.938, 6.76, 20.129], [8.696, 6.001, 21.384], [6.374, 9.388, 26.795], [8.124, 1.379, 25.021], [4.624, 6.626, 25.028], [3.102, 10.398, 23.066], [9.872, 0.261, 25.321], [4.543, 4.569, 22.726], [6.373, 6.945, 26.847], [9.874, 6.947, 26.846], [4.63, 9.35, 24.835], [4.621, 4.099, 24.839], [2.874, 0.262, 25.32], [6.044, 0.065, 23.107], [3.964, 10.493, 15.544], [1.123, 1.374, 25.037], [4.614, 1.29, 22.282], [4.626, 8.095, 26.42], [9.688, 0.235, 23.18], [2.874, 9.388, 26.789], [8.124, 2.845, 26.416], [4.856, 8.478, 22.929], [1.128, 1.579, 22.068], [8.124, 4.103, 24.834], [6.379, 1.694, 26.844], [8.123, 8.096, 26.421], [9.872, 4.139, 26.791], [6.376, 0.259, 25.319], [10.118, 5.302, 23.229], [10.115, 2.254, 19.445], [6.417, 9.796, 19.94], [8.121, 9.338, 22.632], [9.662, 3.223, 16.892], [1.124, 2.847, 26.424], [9.73, 2.966, 22.696], [2.875, 5.509, 25.324], [9.869, 9.389, 26.792], [7.846, 8.508, 20.748], [4.579, 1.55, 17.488], [3.768, 6.759, 13.024], [9.722, 8.921, 16.767], [2.93, 6.546, 19.411], [1.611, 4.471, 18.079], [6.665, 8.035, 23.136], [0.251, 10.168, 20.757], [1.319, 8.708, 19.685], [4.563, 4.85, 16.242], [6.196, 9.121, 15.476], [3.132, 1.306, 18.483], [0.469, 9.475, 17.866], [1.15, 3.172, 16.14], [8.714, 7.739, 17.659], [5.761, 2.954, 22.141], [8.786, 10.297, 16.357], [2.944, 10.154, 19.076], [0.572, 2.586, 14.276], [0.32, 4.986, 13.38], [6.824, 2.863, 13.794], [0.232, 8.288, 15.333], [2.515, 4.737, 19.573], [6.061, 3.298, 20.01], [8.949, 3.316, 18.526], [8.948, 5.076, 18.733], [5.366, 7.602, 13.974], [6.534, 1.406, 15.459], [4.895, 8.898, 20.938], [5.73, 0.11, 16.297], [4.709, 6.562, 15.801], [9.244, 0.89, 12.393], [9.841, 8.274, 22.802], [5.937, 4.067, 15.429], [4.178, 4.601, 20.579], [4.505, 4.668, 18.031], [2.861, 2.729, 19.58], [6.378, 10.334, 17.968], [10.232, 10.16, 13.612], [3.169, 1.552, 13.557], [1.319, 4.69, 20.933]]}, "structure_after_r2SCAN": {"cell_angstrom": [10.5, 10.5, 32.0], "elements": "O O O O O O O O O O Si O O Si O Si O Si Si Si O O Si O Si Si O O O O O O O O O Si Si Si Si O O O O Si Si Si Si O O O O O O Si O Si Si Si O Si Si O O O Si O O O O O O O O O Hf O O Hf O O O O Hf Hf O Hf Hf O O O O O O O Hf Hf Hf O O O Hf O O O O Hf O O O O O Hf Hf O O O O Hf O O O Hf Hf O O Hf Hf O O O Hf O Hf O O Hf Hf O Hf O Hf O O O O W O O O O Yb W O W O Yb O O O O O O Yb O W Yb W O Yb O O W O Yb O O O O O O O O O", "tags": "111111010110011001101100110001111110100000001100101011010100010101000000212212122222111121121111122112211112221212222211212122112222211111212211111111111111111111111111111111111111111", "positions_angstrom": [[3.298, 4.158, 12.63], [0.581, 7.617, 12.823], [9.215, 10.103, 10.859], [1.108, 0.539, 10.317], [1.869, 5.924, 11.389], [5.383, 2.65, 12.381], [4.453, 9.65, 6.914], [6.43, 7.999, 18.965], [8.537, 1.467, 6.465], [8.047, 7.224, 10.41], [3.367, 5.645, 11.95], [7.376, 3.233, 5.152], [0.946, 4.693, 7.154], [3.634, 0.016, 13.997], [5.807, 0.09, 10.732], [6.876, 3.673, 9.076], [5.668, 2.308, 6.677], [6.292, 10.303, 12.231], [1.55, 2.107, 10.466], [7.638, 4.477, 6.193], [7.612, 4.638, 10.149], [6.978, 2.118, 9.56], [7.037, 1.801, 5.938], [3.736, 7.984, 8.973], [0.919, 8.842, 13.832], [10.272, 10.254, 9.7], [4.227, 7.091, 6.566], [0.634, 2.072, 6.746], [2.06, 8.692, 7.047], [7.45, 2.873, 18.208], [7.321, 0.882, 12.828], [4.188, 5.704, 10.532], [3.167, 4.238, 15.578], [0.507, 2.698, 11.635], [9.811, 5.675, 11.275], [10.15, 5.696, 7.178], [10.576, 3.407, 13.123], [1.544, 3.213, 7.483], [5.978, 0.838, 9.324], [6.539, 0.26, 5.56], [0.088, 8.867, 8.88], [5.784, 6.479, 8.543], [7.687, 3.846, 7.691], [4.573, 2.698, 7.803], [6.97, 7.499, 11.572], [4.769, 6.966, 9.712], [0.469, 8.68, 7.298], [9.09, 5.178, 6.053], [5.578, 7.826, 10.799], [5.279, 3.87, 8.718], [7.104, 8.9, 12.421], [10.352, 9.984, 6.522], [3.055, 2.151, 11.027], [0.527, 6.122, 12.226], [9.738, 0.863, 8.652], [3.796, 2.637, 12.388], [5.798, 6.813, 6.936], [8.757, 5.81, 10.08], [4.536, 1.378, 8.759], [9.944, 0.983, 7.052], [3.575, 8.362, 7.384], [8.986, 3.041, 13.09], [6.461, 5.6, 6.106], [2.485, 9.374, 13.877], [6.073, 9.755, 6.777], [4.928, 9.934, 13.127], [9.519, 5.755, 8.671], [6.605, 8.215, 6.625], [3.15, 3.108, 7.142], [6.627, 10.364, 8.193], [1.504, 2.949, 9.071], [10.481, 7.232, 6.781], [4.842, 1.484, 24.924], [8.073, 0.502, 21.03], [1.34, 8.205, 26.314], [1.337, 9.459, 24.731], [10.495, 7.367, 19.826], [6.588, 5.621, 25.214], [4.754, 6.781, 22.039], [1.342, 6.734, 24.926], [6.588, 4.246, 26.684], [8.336, 9.461, 24.731], [10.089, 5.622, 25.214], [4.841, 2.954, 26.316], [2.192, 1.633, 17.353], [0.311, 6.866, 21.757], [9.85, 1.574, 21.234], [3.476, 2.914, 22.668], [8.339, 6.736, 24.924], [6.669, 5.265, 23.135], [2.883, 5.312, 23.166], [1.342, 4.208, 24.734], [6.694, 5.685, 19.911], [5.185, 1.202, 20.175], [8.335, 6.969, 19.498], [1.28, 10.032, 22.499], [1.513, 3.604, 22.746], [3.091, 1.806, 26.742], [3.089, 4.247, 26.692], [8.28, 3.442, 20.652], [8.477, 4.54, 22.414], [10.084, 1.807, 26.741], [3.091, 7.057, 26.742], [1.926, 8.273, 21.623], [6.774, 6.467, 12.788], [5.126, 6.919, 20.081], [8.911, 6.118, 21.293], [6.589, 9.497, 26.689], [8.34, 1.489, 24.916], [4.839, 6.736, 24.922], [3.316, 10.498, 22.972], [10.087, 0.371, 25.215], [4.754, 4.685, 22.64], [6.588, 7.055, 26.741], [10.089, 7.057, 26.74], [4.845, 9.46, 24.729], [4.836, 4.209, 24.733], [3.089, 0.371, 25.214], [6.233, 0.222, 23.013], [4.177, 10.539, 15.542], [1.338, 1.484, 24.931], [4.798, 1.415, 22.189], [4.841, 8.205, 26.314], [9.904, 0.346, 23.091], [3.09, 9.498, 26.683], [8.339, 2.955, 26.31], [5.062, 8.604, 22.844], [1.34, 1.678, 21.992], [8.339, 4.213, 24.728], [6.594, 1.804, 26.739], [8.338, 8.206, 26.315], [10.088, 4.249, 26.685], [6.592, 0.369, 25.213], [10.329, 5.428, 23.135], [10.304, 2.352, 19.396], [6.657, 9.89, 19.862], [8.354, 9.442, 22.541], [9.849, 3.296, 16.844], [1.339, 2.957, 26.318], [9.954, 3.097, 22.571], [3.09, 5.619, 25.219], [10.084, 9.498, 26.686], [8.08, 8.622, 20.657], [4.884, 1.556, 17.432], [3.855, 6.707, 13.031], [9.897, 8.944, 16.646], [3.166, 6.643, 19.277], [1.801, 4.55, 18.004], [6.874, 8.19, 23.035], [0.442, 10.291, 20.674], [1.482, 8.845, 19.566], [4.718, 4.862, 16.171], [6.372, 9.129, 15.427], [3.5, 1.364, 18.549], [0.564, 9.632, 17.782], [1.353, 3.174, 16.168], [8.866, 7.782, 17.548], [5.918, 3.064, 21.991], [8.943, 10.26, 16.063], [3.188, 10.181, 19.036], [0.759, 2.564, 14.283], [0.418, 4.976, 13.385], [6.952, 2.864, 13.695], [0.49, 8.206, 15.309], [2.731, 4.823, 19.494], [6.226, 3.502, 19.888], [9.128, 3.438, 18.489], [9.16, 5.21, 18.659], [5.438, 7.639, 13.955], [6.766, 1.441, 15.356], [5.132, 9.022, 20.873], [5.985, 0.154, 16.253], [4.876, 6.6, 15.792], [9.436, 0.853, 12.454], [10.066, 8.391, 22.693], [6.048, 4.068, 15.288], [4.397, 4.778, 20.522], [4.736, 4.592, 17.964], [3.119, 2.866, 19.569], [6.737, 10.414, 17.901], [10.515, 10.098, 13.57], [3.306, 1.522, 13.525], [1.519, 4.823, 20.86]]}, "run_times": ["melt and quench of 2 cells with the learned potential PET-MAD, 64 runs (183 atoms): 2,363 to 5,221 s each on 4 vCPUs (AMD EPYC, Intel Xeon).", "r²SCAN relaxation in VASP, 128 runs (183 atoms): 1,918 to 6,652 s each on 16 vCPUs (AMD EPYC, Intel Xeon).", "HSE06 single point in VASP, 4 runs (183 atoms): 1,917 to 3,871 s each on 16 vCPUs (AMD EPYC)."]}